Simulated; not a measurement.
{"formula": "La3CoSn", "space_group": "P-1", "property": "magnetic ground state among collinear orders", "method": {"name": "r²SCAN", "program": "dft", "known_error": "On metals of V to Ni other than oxides and halides in our tests, it told rightly whether a magnet has a net moment or is an antiferromagnet in 82 of 96, made strong magnets' net moments 14% too large on average, and gave moments to 13 of 22 that have no magnetic order. Its competing phases and elements may have used any of our builds. Put on one zero, their energies agreed within 0.13 meV per atom in nine of ten, but about one magnetic run in fifty ended in another state."}, "notes": ["The values leave out spin–orbit coupling.", "r²SCAN puts the magnetic metals Cr, Fe and Co too low in energy beside many of their compounds, so one that has been made can seem unstable, most of all where that element is among its competing phases."], "caution": "Some of these results are doubtful; see the notes after them.", "structure": {"cell": {"a": 6.191, "b": 6.935, "c": 7.079, "alpha": 84.57, "beta": 88.35, "gamma": 69.8}, "sites": [["La", "2i", 0.1991, 0.3228, 0.2108], ["La", "2i", 0.2559, 0.8058, 0.0313], ["La", "2i", 0.2756, 0.7603, 0.5191], ["Co", "2i", 0.4057, 0.5266, 0.7937], ["Sn", "2i", 0.2374, 0.2283, 0.7239]], "relaxed_in": "r²SCAN", "starting_structure": "a calculated one from the Alexandria database"}, "values": {"magnetic_order": "none", "kind_of_order_is_decided_in_this_method": true, "net_moment_μB_per_formula_unit": 0.0}, "ground_state": {"method": "r²SCAN", "program": "dft", "energy_above_hull_meV_per_atom": 72}, "notes_on_the_results": {"notes": ["Another structure of this formula, one from Alexandria in space group Pm-3m, lies 42 meV per atom below the crystal.", "No lower state came from starting with parallel or opposed spins. The first, coarse run had moments, which died in the relaxation."]}}